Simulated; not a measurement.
{"formula": "Th2S5", "space_group": "Pbcn", "property": "point defect", "of": {"defect": "Cl on S's site", "site": ["S", "4c", 0, 0.7517, 0.25]}, "method": {"name": "r²SCAN supercell at one k-point, searched from several starting structures in PBEsol, corrected for its size, and set against HSE06's band edges", "program": "VASP 6.6.1, with our DFT code for the band edges and the permittivity, and pydefect 0.10.1 for the correction"}, "notes": ["The remaining notes are on the crystal's structure and ground state.", "The gap in r²SCAN is typically 20 to 30% too narrow, by our tests."], "caution": "Some of these results are doubtful; see the notes after them.", "values": {"host_band_gap_eV": 2.74, "stable_charges": [1, -1, -3], "further_charges_may_be_stable": true, "transition_levels": [{"charges": "+1/-1", "above_valence_band_eV": 2.2, "below_conduction_band_eV": 0.53}, {"charges": "-1/-3", "above_valence_band_eV": 2.24, "below_conduction_band_eV": 0.5}], "formation_energy_with_fermi_level_at_valence_band_top_eV": {"+1": -0.58, "-1": 3.82, "-2": 6.14, "-3": 8.3}, "formation_energy_with_fermi_level_in_mid_gap_eV": 0.79, "growth_for_these_energies": {"favours_the_defect": "most", "chemical_potentials_from_elements_at_0_K_eV": {"Cl": -1.49, "S": -0.15}, "in_equilibrium_with": ["solid ThS₂ from Alexandria", "solid ThCl₄ from the Materials Project"]}}, "structure": {"cell": {"a": 7.646, "b": 10.226, "c": 7.686}, "sites": [["Th", "8d", 0.2325, 0.1461, 0.0203], ["S", "4c", 0, 0.7517, 0.25], ["S", "8d", 0.0978, 0.3986, 0.1506], ["S", "8d", 0.1381, 0.1082, 0.389]], "relaxed_in": "r²SCAN", "starting_structure": "a calculated one from the Materials Project"}, "ground_state": {"method": "r²SCAN", "program": "our DFT code", "energy_above_hull_meV_per_atom": 0, "magnetic_order": "none"}, "notes_on_the_results": {"notes": ["Charges from +1 to −3 were calculated, in a supercell of 56 atoms whose images lie 10.8 Å apart. There, at one mean-value k-point, away from Γ, VASP relaxed 22 defect structures with PBEsol, and then, with r²SCAN, the best at each charge that the defect held. A relaxation stops, often at its first step in the second functional, once it is predicted to gain under 4 meV more in the first or 8 meV in the second, and that gain is counted. One that runs out of steps may have up to 50 meV left. The size correction (after Kumagai and Oba) uses a static permittivity of 18 to 33 by axis. Of three sites it is on the one that is lowest at a charge of +1, by 0.21 and 0.29 eV in PBEsol. Its other charges were started only there, and on another site its levels may differ.", "Aligned by the mean electrostatic potential, HSE06's valence-band top lies 0.29 eV below r²SCAN's, and its conduction-band bottom 0.33 eV above r²SCAN's, whose gap is 2.11 eV with the supercell's settings. These values leave out spin–orbit coupling, which widens the ground state's gap by 0.02 eV. Unless it is said below, a deep level stays put while those edges move, so its depth changes by that edge's shift.", "The level (+1/−1) takes more than one electron at once (negative U), and there the charge 0 lies 0.14 eV higher. The level (−1/−3) takes more than one electron at once, but there the charge −2 lies 0.08 eV higher, so near that a negative U isn't shown.", "At a charge of +1, it has 4 Th at 3.01 to 3.03 Å and 8 S at 3.27 to 3.49 Å, where S had 4 Th at 2.92 Å and 8 S at 3.30 to 3.52 Å. At a charge of −1, it has 4 Th at 3.01 to 3.09 Å and 8 S at 3.26 to 3.48 Å, where S had 4 Th at 2.92 Å and 8 S at 3.30 to 3.52 Å. At a charge of −3, it has 4 Th at 3.05 to 3.10 Å and 8 S at 3.28 to 3.48 Å, where S had 4 Th at 2.92 Å and 8 S at 3.30 to 3.52 Å.", "At a charge of −1 the defect can capture a hole from the valence-band top, which frees 2.07 eV. Its luminescence isn't settled, since its level (0/−1) turns on whether one of its orbitals moves with a band edge, which is in doubt, so these numbers are only for information. The atoms then move, by 4.9 amu^½ Å in mass-weighted distance, and give 0.55 eV to phonons, so the emission peaks at 1.51 eV. Of that relaxation, 0.04 eV is the correction for the cell's size, mostly for the ions' polarisation beyond it. The motion and its forces are only those within the cell. By the forces that set off that motion, the phonons' mean energy is 24 meV, and so the Huang–Rhys factor is 23. That makes the band 0.27 eV wide at half its height in the cold, and 0.41 eV at 300 K. The two states' parabolas cross 1.0 eV up, which is the classical barrier to capture without light. Any error in HSE06's gap passes into these energies. This capture is at the level (0/−1), 2.07 eV above the valence-band top and 0.67 eV below the conduction-band bottom. That isn't among the levels above, since the state at a charge of 0 misses being stable by 0.14 eV where it comes nearest. In that state, with one unpaired electron and 63% of the atoms' spin on four S, it has 4 Th at 3.01 to 3.05 Å and 8 S at 3.27 to 3.48 Å, where S had 4 Th at 2.92 Å and 8 S at 3.30 to 3.52 Å.", "Much of the conduction-band bottom lies on Th, whose 5f levels r²SCAN misplaces, so the defect's levels are less sure than usual.", "These numbers aren't settled, and are only for information. With the Fermi level at the valence-band top, the formation energy came out at 1.76 eV at a charge of 0.", "Cl₂ is taken as no richer than at 1000 K and 1 bar, and all else is at 0 K. With the Fermi level less than 0.58 eV above the valence-band top its energy is below zero, so it would form until it had pushed the Fermi level back.", "By this method, the last two electrons at a charge of −3 leave the spin as it was, and this Cl's bonds about as long. So they may be a pair that the perfect crystal would trap too, which wasn't calculated, and that charge may not be the defect's own. Only the nearest neighbours are listed, so longer bonds may be left out. HSE06 often makes so wide a gap too narrow, by a few tenths of an eV or, in the widest, by over 2 eV, so levels may lie further from one edge or both than is given, and one just inside the true gap may be missed. The edges' error also passes into the formation energies of charged states, and of those with a shallow or localised carrier."], "on_the_method": {"known_error": "Twenty donors' levels were 0.15 eV from measured ones on average, but the seven deeper than 0.1 eV were 0.4 off and the worst 1.4; formation energies were 0.5 eV off for Schottky and Frenkel pairs, nearly all in halides, and a like calculation of neutral oxygen vacancies was 0.8 eV off."}}, "run_times": {"this_property": ["Our DFT code, r²SCAN single point (28 atoms, 3×3×3 k-mesh): 25 s on 4 vCPUs (Intel Xeon).", "Our DFT code, HSE06 single point with band energies (28 atoms, 3×3×3 k-mesh, bands at 5 k-points): 3.5 min on 32 vCPUs (AMD EPYC).", "Our DFT code, r²SCAN single point with band energies (28 atoms, 32 k-points, bands at 4 k-points): 40 s on 4 vCPUs (Intel Xeon).", "Our DFT code, r²SCAN DFPT Γ-point phonons, permittivity and Born charges with their ground state (28 atoms, 36 k-points, 100-point k-mesh for the density and further k-points of its own for the field's response): 7.6 min on 16 vCPUs (Intel Xeon).", "pydefect, finite-size charge corrections, 27 runs: 1 to 4 s each on 4 vCPUs, summing to 58 s.", "Its runs, timed or not, include those on the perfect crystal, and any on an element, but not those behind its hull of competing phases."]}}